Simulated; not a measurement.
{"molecule": "InCl2(hmds)", "what": "The cross section and rate for the ionisation of (bis(trimethylsilyl)amido)dichloroindium by electrons, with its polarisability, in the gas", "formula": "C6H18Cl2InNSi2", "ligands": {"hmds": "bis(trimethylsilyl)amido"}, "about": "Each species is calculated as one molecule in vacuum, in its lowest form found. Molecules are chosen to fill series, and some have never been made.", "series": ["The ions of MCl2(hmds), in the gas", "The ions of In(hmds)X2, in the gas", "The ions of InCl2X, in the gas"], "method": {"structure": "The lowest form found of the neutral, a singlet, from starts that the learned potential OrbMol-v2 proposed. It was relaxed in ωB97X-D3(BJ), in PySCF.", "cross_section": "The binary-encounter-Bethe (BEB) model of Kim and Rudd (Phys. Rev. A 50, 3954), a formula with no fitted constant, on the binding and kinetic energies of Hartree–Fock orbitals from PySCF 2.15.1. Those are in def2-TZVP. The level with the largest share (96%) of the orbital that ωB97X-D3(BJ)'s ion lacks is moved to ωB97M-V's vertical ionisation energy, as is any that lies above that, and the others keep Hartree–Fock's energies, which are often too deep. The rates depend strongly on those levels, so they're rougher than the peak. It's the total over all the ions that a collision gives, but leaves out excitation followed by autoionisation. Orbitals of like energies are listed together. Atoms beyond Ne have that basis uncontracted, and SBKJC core potentials, after Huo and Kim (Chem. Phys. Lett. 319, 576). Ionisation from those cores is left out.", "on_G₀W₀'s_levels": "The same sum, on ωB97X-D3(BJ)'s orbitals in that basis, with their binding energies from PySCF's G₀W₀ (density-fitted, by analytic continuation), and with no level moved. Each estimates a band of the photoelectron spectrum, without spin–orbit coupling, though beyond about 20 eV a real band often breaks up into satellites. Levels that DFT puts deeper than 40 eV only keep DFT's energies, and are marked so. A level's make-up is Löwdin's, in the free atoms' orbitals.", "dipole_and_polarisability": "ωB97M-V without its VV10 term, in PySCF, with all electrons in x2c-TZVPPall and diffuse functions. The polarisability is the electronic part alone, from the dipole in small static fields."}, "checks_against_measurements": ["On 13 measured peak cross sections of main-group molecules (etchants, CO2 and halides of Si, Ga, Ge and Sn), BEB on Hartree–Fock's levels is off by a mean of 1.54 Å² (20.6%), and it misses the limits that were set beforehand (20% in values, 50% in their differences, and 85% of those with the right sign). Its mean signed error is -9.8%, and its largest is 3.71 Å². Its differences between related molecules are 38% off, and 10 of the 11 that are clearly not zero have the right sign. On those 13, BEB on G₀W₀'s levels is off by 22.7%, and misses the limits too. On 7 more (alcohols, oxides of nitrogen and C2H2), which are too few to judge, the two are off by 12.5% and 20.6%, or 16.1% and 19.5% with a rough value for SiMe4.", "The rates, and the cross sections away from the peak, aren't checked.", "On 240 measured photoelectron bands up to 20 eV, of 50 small closed-shell molecules with no metal (matched in order), G₀W₀ is off by a mean of 0.24 eV (1.6%) and at most 1.0 eV, which passes the limit of 3% that was set beforehand. On 58 measured first bands of closed shells, many with heavy atoms, G₀W₀ is off by a mean of 0.15 eV (1.3%) and at most 0.5 eV, which passes the limit of 3% that was set beforehand. Radicals' aren't checked.", "On 16 measured polarisabilities (of hydrides, halides, three metallocenes and OsO4), ωB97M-V is off by a mean of 0.31 Å³ (3.6%), which passes the limit of 6% that was set beforehand, as do its trends. It had no case like this one, so this counts as unchecked."], "vertical_ionisation_energy_eV": {"ωB97M-V": 8.91, "PBE0-D3(BJ)": 8.6, "r²SCAN-D4": 8.43, "B2GP-PLYP-D3(BJ)": 8.95}, "Hartree–Fock_orbitals_[binding_eV,kinetic_eV,electrons]": [[10.4, 39.0, 2, "moved to the ionisation energy"], [11.3, 35.7, 2], [12.0, 29.3, 4], [12.2, 24.4, 4], [12.5, 23.8, 4], [12.8, 28.6, 2], [13.4, 30.1, 4], [13.6, 29.0, 2], [14.7, 26.2, 8], [15.0, 25.5, 4], [15.5, 24.7, 6], [16.0, 23.5, 8], [17.0, 23.2, 2], [18.7, 25.9, 2], [25.4, 32.9, 8], [26.1, 38.1, 2], [26.7, 29.3, 2], [27.8, 58.2, 2], [28.2, 64.5, 2], [28.6, 80.5, 2], [29.4, 121.9, 4], [30.3, 78.8, 4], [31.0, 70.8, 2], [98.8, 89.6, 6], [146.0, 59.6, 2], [305.0, 435.9, 12], [422.3, 601.9, 2]], "BEB_cross_section_Å²": {"10 eV": 0.167, "12 eV": 0.546, "15 eV": 3.31, "20 eV": 11.2, "30 eV": 22.3, "50 eV": 31.6, "70 eV": 33.6, "100 eV": 32.7, "200 eV": 25.9, "500 eV": 15.2, "1000 eV": 9.23}, "its_peak": {"eV": 74, "Å²": 33.6}, "BEB_rate_coefficient_for_Maxwellian_electrons_m³_per_s": {"kT = 2 eV": {"value": 5.6e-16, "with_the_methods'_highest_and_lowest_ionisation_energies": [5.5e-16, 6.4e-16]}, "kT = 3 eV": {"value": 5.2e-15, "with_the_methods'_highest_and_lowest_ionisation_energies": [5.2e-15, 5.5e-15]}, "kT = 5 eV": {"value": 3.8e-14, "with_the_methods'_highest_and_lowest_ionisation_energies": [3.8e-14, 4e-14]}, "kT = 10 eV": {"value": 2.2e-13, "with_the_methods'_highest_and_lowest_ionisation_energies": [2.2e-13, 2.2e-13]}}, "on_G₀W₀'s_levels": {"G₀W₀_levels_[binding_eV,kinetic_eV,electrons,make-up]": [[9.3, 40.8, 2, "56% N 2p, 30% C 2p"], [10.4, 36.5, 2, "38% C 2p, 25% N 2p"], [11.1, 30.1, 4, "64% C 2p"], [11.4, 24.8, 4, "96% Cl 3p"], [11.7, 24.4, 4, "78% Cl 3p"], [11.7, 29.4, 2, "39% C 2p"], [12.2, 34.5, 2, "37% C 2p, 33% N 2p"], [12.4, 26.6, 2, "67% Cl 3p"], [12.5, 30.0, 2, "26% N 2p, 26% C 2p"], [13.8, 26.9, 8, "53% C 2p, 35% H 1s"], [14.1, 26.0, 4, "58% C 2p, 36% H 1s"], [14.5, 25.1, 6, "56% C 2p, 31% H 1s"], [14.9, 23.6, 8, "55% C 2p, 28% H 1s"], [15.6, 23.8, 2, "32% C 2p"], [16.8, 26.1, 2, "33% N 2p, 30% C 2p"], [22.3, 33.8, 8, "51% C 2s, 37% H 1s"], [22.7, 43.5, 2, "40% C 2s, 28% H 1s"], [23.2, 30.4, 2, "46% C 2s, 31% H 1s"], [23.8, 74.2, 4, "50% In 4d, 34% Cl 3s"], [24.6, 81.5, 2, "57% In 4d"], [25.5, 119.8, 4, "98% In 4d"], [25.8, 62.3, 4, "48% In 4d, 44% Cl 3s"], [26.1, 66.5, 2, "39% N 2s, 34% In 4d"], [86.4, 89.8, 6, "100% In 4p", "DFT's"], [129.5, 60.4, 2, "99% In 4s", "DFT's"], [279.1, 435.5, 12, "99% C 1s", "DFT's"], [391.3, 601.4, 2, "100% N 1s", "DFT's"]], "BEB_cross_section_Å²": {"10 eV": 0.0932, "12 eV": 0.959, "15 eV": 5.09, "20 eV": 14.3, "30 eV": 26.8, "50 eV": 36.5, "70 eV": 38.2, "100 eV": 36.9, "200 eV": 28.9, "500 eV": 16.8, "1000 eV": 10.2}, "its_peak": {"eV": 70, "Å²": 38.3}, "BEB_rate_coefficient_for_Maxwellian_electrons_m³_per_s": {"kT = 2 eV": 7.7e-16, "kT = 3 eV": 7.1e-15, "kT = 5 eV": 5e-14, "kT = 10 eV": 2.7e-13}, "agreement": "Its first level, at 9.30 eV, is 4% above ωB97M-V's vertical ionisation energy. Its peak is 14% above that on Hartree–Fock's levels, and its rate at kT = 3 eV is 36% above theirs."}, "in_ωB97M-V": {"dipole_moment_D": 3.39, "mean_polarisability_Å³": 28.1}, "atoms_in_ωB97X-D3(BJ)_Å": "In 0.000 0.000 0.000; Cl -0.367 -1.187 1.945; Cl -0.366 2.271 0.177; C -2.261 -0.731 -1.917; Si -0.664 -1.036 -2.870; C -0.516 0.241 -4.226; C -0.659 -2.749 -3.615; N 0.591 -0.873 -1.702; Si 2.253 -1.321 -1.709; C 2.478 -3.152 -1.416; C 3.064 -0.835 -3.320; C 3.019 -0.377 -0.269; H -2.380 -1.446 -1.084; H -3.148 -0.839 -2.560; H -2.307 0.299 -1.516; H -0.525 1.258 -3.802; H 0.425 0.117 -4.783; H -1.348 0.162 -4.945; H -0.774 -3.521 -2.838; H -1.475 -2.869 -4.345; H 0.289 -2.940 -4.144; H 2.010 -3.740 -2.221; H 3.545 -3.426 -1.374; H 2.010 -3.452 -0.465; H 2.594 -1.363 -4.166; H 2.970 0.247 -3.503; H 4.135 -1.094 -3.322; H 4.102 -0.559 -0.189; H 2.884 0.713 -0.380; H 2.593 -0.694 0.702", "run_times": ["ωB97X-D3(BJ) relaxations of a neutral species, with its vibrations, and its single points in four functionals and with spin–orbit coupling, and its ions at that structure, its Hartree–Fock orbitals and its dipole in small fields, in PySCF (30 atoms): 2,562 s on 16 vCPUs (AMD EPYC).", "ωB97X-D3(BJ) single points of a neutral and its cation, with the neutral's Hartree–Fock orbitals and G0W0 levels, in PySCF (30 atoms): 877 s on 16 vCPUs (AMD EPYC)."]}